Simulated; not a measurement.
{"material": "amorphous Ti₀.₇Hf₀.₃O₁.₄₅N₀.₃₆ on InGaSb₂", "family": "amorphous insulators on silicon, germanium and other cubic channels", "design": {"channel": "InGaSb2", "host": "Ti", "guest": "Hf", "share": 0.3, "nitrogen": 0.2}, "what": "one periodic stack of amorphous Ti₀.₇Hf₀.₃O₁.₄₅N₀.₃₆ and InGaSb₂(001), with two interfaces", "formula": "Ga24Hf18In24Ti42N24O96Sb40", "method": "A stack is periodic, with two abrupt interfaces on InGaSb₂(001), and has no native oxide, interlayer, hydrogen or fixed charge. Both of the channel's faces end in Ga and In. The insulator has just enough extra anions to take the electrons of the faces' cut bonds. The channel is an unstrained, ordered cell of eight atoms, and not a random alloy. The insulator was melted and quenched between the faces by the learned potential PET-MAD, with every mass set to 25 u, under restraints that keep the channel whole, its back bonds free of anions, the anions apart and the film unpolarised. Then r²SCAN relaxed it for up to about eight steps at one k-point, with the channel's inner planes held, and lined up the two sides by the potentials at their atoms. The insulator's edges are medians over 6 cells of the glass alone, which PET-MAD quenched and r²SCAN relaxed. They are from PBE0 with 1/ε∞ of exact exchange, in one snapshot of PET-MAD's zero-point and 300 K vibrations. The channel's edges are HSE06's at r²SCAN's lattice, with the valence edge raised as spin–orbit coupling raises r²SCAN's. The code is our DFT code, but for the channel's lattice and spin–orbit shift and the glass's ε∞, which are VASP's.", "check_against_measurements": {"summary": "This method failed its check, against internal photoemission from one group on 12 channels and photoemission from seven groups on silicon. Between channels, a change in the insulator's conduction edge over the channel's valence edge was 0.68 eV off (root mean square), where 0.5 was allowed and predicting no change gives 0.70. A change of insulator was 0.69 eV off for electrons, against 0.64, and 0.87 for holes, against 0.92. Without silica, both were about twice as far off as predicting no change. Against internal photoemission, the conduction edges of insulators other than silica lay 0.5 eV too low on silicon, on average, and 0.5 eV too high on germanium. Barriers for holes were 0.7 eV too high on average, and Al₂O₃'s and HfO₂'s on silicon 0.9 to 2.3 eV too high. Nine of the alloy channels weren't compared, SiGe among them. The channel's gap, which the barrier for electrons subtracts, is unchecked, as are the density, the permittivity and the bonds.", "properties": {}}, "caveats": ["The potential feels no long-range field, and it sets where the ions near the interface end up, and so the interface's dipole. Melting eight pairs again in r²SCAN moved their mean barriers by up to 0.7 eV, and the standard errors leave that out.", "A stack has a gap if r²SCAN gives it over 0.3 eV at its one k-point. The others are averaged in, and the mean is unsound if they are the majority.", "By our own rule, a cell is partly crystallised if its cations' strongest Bragg peak is over half a perfect crystal's. Glassy ones have 0.15 to 0.4 of it, and some lie between.", "The hybrid's gaps of these glasses can miss those of real films by about 2 eV either way. Silica's is 9.9 eV against a measured 8.9 (Afanas'ev and Stesmans, 2000)."], "caution": "Some of these results are doubtful; see the notes after them.", "this_stack": {"electron_barrier_ev": 1.199, "hole_barrier_ev": 2.408, "r2scan_gap_at_one_k_point_ev": 0.83}, "mean_of_all_stacks": {"electron_barrier_ev": 1.281, "hole_barrier_ev": 2.321, "percent_with_a_gap": 100.0}, "partly_crystallised": false, "strongest_bragg_peak_of_the_cations": 0.206, "mean_atom_of_the_channel_faces": {"bonds_to_insulator_anions": 2.25, "bonds_to_insulator_cations": 0.312, "bonds_along_the_face": 0.0, "share_with_under_four_bonds": 0.062}, "largest_force_left_ev_angstrom": 0.053, "quench_ps": 13.8, "structure_from_learned_potential": {"lattice_angstrom": [[12.697, 0.0, 0.0], [0.0, 12.697, 0.0], [0.0, 0.0, 32.274]], "sites_fractional": [["Ga", 0.0196, 0.9893, 0.5063], ["In", 0.211, 0.1952, 0.4877], ["Ga", 0.0326, 0.5229, 0.4983], ["In", 0.2292, 0.7107, 0.4831], ["Ga", 0.5171, 0.0079, 0.4806], ["In", 0.7919, 0.2804, 0.5045], ["Ga", 0.53, 0.5075, 0.4734], ["In", 0.7219, 0.7197, 0.5023], ["Sb", 0.1131, 0.3705, 0.4468], ["Sb", 0.3808, 0.1225, 0.4389], ["Sb", 0.1081, 0.8682, 0.4434], ["Sb", 0.3927, 0.6307, 0.4341], ["Sb", 0.6367, 0.3561, 0.4395], ["Sb", 0.8935, 0.124, 0.4522], ["Sb", 0.6287, 0.8628, 0.4416], ["Sb", 0.8841, 0.6226, 0.4502], ["Ga", 0.996, 0.2468, 0.3957], ["In", 0.2424, 0.9922, 0.3935], ["Ga", 0.9918, 0.746, 0.395], ["In", 0.2492, 0.4953, 0.3943], ["Ga", 0.5015, 0.2526, 0.3925], ["In", 0.7578, 0.0064, 0.3966], ["Ga", 0.5062, 0.7584, 0.3899], ["In", 0.7548, 0.5019, 0.3947], ["Sb", 0.1164, 0.125, 0.3442], ["Sb", 0.3836, 0.375, 0.3442], ["Sb", 0.1164, 0.625, 0.3442], ["Sb", 0.3836, 0.875, 0.3442], ["Sb", 0.6164, 0.125, 0.3442], ["Sb", 0.8836, 0.375, 0.3442], ["Sb", 0.6164, 0.625, 0.3442], ["Sb", 0.8836, 0.875, 0.3442], ["Ga", 0.0, 0.0, 0.2951], ["In", 0.25, 0.25, 0.2951], ["Ga", 0.0, 0.5, 0.2951], ["In", 0.25, 0.75, 0.2951], ["Ga", 0.5, 0.0, 0.2951], ["In", 0.75, 0.25, 0.2951], ["Ga", 0.5, 0.5, 0.2951], ["In", 0.75, 0.75, 0.2951], ["Sb", 0.1164, 0.375, 0.2459], ["Sb", 0.3836, 0.125, 0.2459], ["Sb", 0.1164, 0.875, 0.2459], ["Sb", 0.3836, 0.625, 0.2459], ["Sb", 0.6164, 0.375, 0.2459], ["Sb", 0.8836, 0.125, 0.2459], ["Sb", 0.6164, 0.875, 0.2459], ["Sb", 0.8836, 0.625, 0.2459], ["Ga", 0.0, 0.25, 0.1967], ["In", 0.25, 0.0, 0.1967], ["Ga", 0.0, 0.75, 0.1967], ["In", 0.25, 0.5, 0.1967], ["Ga", 0.5, 0.25, 0.1967], ["In", 0.75, 0.0, 0.1967], ["Ga", 0.5, 0.75, 0.1967], ["In", 0.75, 0.5, 0.1967], ["Sb", 0.1164, 0.125, 0.1475], ["Sb", 0.3836, 0.375, 0.1475], ["Sb", 0.1164, 0.625, 0.1475], ["Sb", 0.3836, 0.875, 0.1475], ["Sb", 0.6164, 0.125, 0.1475], ["Sb", 0.8836, 0.375, 0.1475], ["Sb", 0.6164, 0.625, 0.1475], ["Sb", 0.8836, 0.875, 0.1475], ["Ga", 0.995, 0.006, 0.0969], ["In", 0.243, 0.2607, 0.0975], ["Ga", 0.0049, 0.5002, 0.0968], ["In", 0.2419, 0.7554, 0.0966], ["Ga", 0.5097, 0.9895, 0.0984], ["In", 0.7561, 0.2487, 0.095], ["Ga", 0.5007, 0.4964, 0.0957], ["In", 0.7435, 0.7569, 0.0978], ["Sb", 0.1275, 0.3939, 0.0435], ["Sb", 0.3948, 0.1297, 0.058], ["Sb", 0.1124, 0.8872, 0.0458], ["Sb", 0.3711, 0.6221, 0.0487], ["Sb", 0.6331, 0.3889, 0.0433], ["Sb", 0.8823, 0.1201, 0.0436], ["Sb", 0.6276, 0.8826, 0.0435], ["Sb", 0.8956, 0.6487, 0.0516], ["Ga", 0.0273, 0.2399, 0.0028], ["In", 0.255, 0.0264, 0.0061], ["Ga", 0.9618, 0.8015, 0.995], ["In", 0.2341, 0.5525, 0.9821], ["Ga", 0.5483, 0.2101, 0.0113], ["In", 0.7534, 0.0116, 0.9771], ["Ga", 0.4824, 0.7601, 0.006], ["In", 0.7738, 0.5385, 0.9966], ["Hf", 0.2257, 0.2976, 0.6398], ["Ti", 0.4364, 0.1905, 0.6245], ["N", 0.5769, 0.7827, 0.8756], ["O", 0.9883, 0.4988, 0.7204], ["O", 0.3917, 0.7218, 0.7969], ["O", 0.1621, 0.7501, 0.771], ["O", 0.4512, 0.2501, 0.9633], ["Ti", 0.481, 0.508, 0.6427], ["O", 0.3751, 0.3185, 0.619], ["Ti", 0.4303, 0.6793, 0.7454], ["Hf", 0.5381, 0.9262, 0.6966], ["N", 0.1262, 0.5183, 0.9312], ["O", 0.222, 0.7247, 0.9476], ["Ti", 0.6871, 0.1724, 0.6769], ["O", 0.2063, 0.2264, 0.8317], ["O", 0.3707, 0.4815, 0.6771], ["N", 0.3491, 0.8357, 0.8869], ["Ti", 0.9289, 0.8482, 0.9056], ["Ti", 0.5576, 0.3254, 0.861], ["N", 0.8215, 0.0723, 0.7818], ["Ti", 0.9896, 0.5547, 0.8221], ["O", 0.8978, 0.9579, 0.8697], ["Ti", 0.8164, 0.3951, 0.8351], ["Ti", 0.6903, 0.9213, 0.5863], ["O", 0.7839, 0.4534, 0.609], ["O", 0.596, 0.5035, 0.6713], ["Ti", 0.9784, 0.4351, 0.9222], ["O", 0.1289, 0.5967, 0.6807], ["O", 0.0011, 0.1174, 0.8095], ["N", 0.6183, 0.1177, 0.9753], ["O", 0.4798, 0.3284, 0.8117], ["O", 0.0755, 0.3884, 0.8669], ["O", 0.4315, 0.6783, 0.5358], ["Hf", 0.4936, 0.5695, 0.9123], ["Hf", 0.5246, 0.0355, 0.791], ["Ti", 0.416, 0.544, 0.5533], ["Ti", 0.8452, 0.0993, 0.5929], ["Ti", 0.8965, 0.8377, 0.579], ["Hf", 0.0886, 0.6288, 0.7422], ["O", 0.9625, 0.5478, 0.6332], ["O", 0.6933, 0.6201, 0.592], ["O", 0.6329, 0.5677, 0.5117], ["O", 0.8868, 0.8991, 0.961], ["Ti", 0.198, 0.4175, 0.8965], ["O", 0.1988, 0.6896, 0.8497], ["O", 0.0599, 0.8164, 0.8744], ["Ti", 0.6386, 0.7441, 0.9319], ["Ti", 0.3565, 0.2472, 0.8252], ["Ti", 0.1873, 0.243, 0.7278], ["N", 0.5189, 0.688, 0.9558], ["O", 0.4709, 0.1563, 0.5721], ["O", 0.0248, 0.4668, 0.5536], ["O", 0.5231, 0.4753, 0.5863], ["Hf", 0.3496, 0.9864, 0.8629], ["O", 0.6124, 0.1739, 0.7877], ["O", 0.8056, 0.2741, 0.7932], ["N", 0.1285, 0.5308, 0.7951], ["O", 0.6601, 0.0115, 0.8363], ["N", 0.8708, 0.5034, 0.9449], ["N", 0.7764, 0.8289, 0.5484], ["O", 0.5682, 0.2016, 0.6478], ["O", 0.8126, 0.1747, 0.6452], ["O", 0.7189, 0.4651, 0.7531], ["O", 0.0701, 0.2748, 0.7652], ["Hf", 0.8121, 0.6094, 0.901], ["Ti", 0.786, 0.83, 0.6584], ["O", 0.6202, 0.9181, 0.7568], ["Hf", 0.9159, 0.3879, 0.5863], ["O", 0.6669, 0.9037, 0.9293], ["Hf", 0.144, 0.3696, 0.8089], ["O", 0.9203, 0.1784, 0.7177], ["O", 0.8105, 0.5349, 0.8449], ["N", 0.8259, 0.8776, 0.7093], ["O", 0.9267, 0.4356, 0.7964], ["O", 0.9939, 0.732, 0.7057], ["O", 0.2154, 0.1067, 0.7529], ["O", 0.2593, 0.9446, 0.6934], ["Ti", 0.444, 0.7711, 0.8512], ["O", 0.4886, 0.0164, 0.8985], ["N", 0.1442, 0.6049, 0.5198], ["Ti", 0.6017, 0.925, 0.8789], ["O", 0.8772, 0.3514, 0.883], ["Ti", 0.09, 0.0974, 0.5822], ["Ti", 0.9191, 0.1977, 0.7725], ["Ti", 0.733, 0.1391, 0.8243], ["O", 0.2453, 0.291, 0.9215], ["O", 0.83, 0.7616, 0.8873], ["O", 0.8365, 0.1318, 0.9444], ["N", 0.5246, 0.4093, 0.9059], ["O", 0.338, 0.5535, 0.7557], ["O", 0.0545, 0.9308, 0.8043], ["O", 0.2044, 0.0504, 0.8689], ["Ti", 0.3017, 0.9832, 0.7467], ["O", 0.5731, 0.8109, 0.5754], ["N", 0.6426, 0.8648, 0.644], ["O", 0.9826, 0.5923, 0.8788], ["O", 0.5986, 0.12, 0.4997], ["N", 0.2627, 0.0009, 0.9401], ["O", 0.2637, 0.8154, 0.5322], ["Ti", 0.6048, 0.7182, 0.6201], ["O", 0.0336, 0.1367, 0.9019], ["O", 0.4807, 0.6528, 0.6299], ["Ti", 0.3079, 0.9846, 0.6434], ["O", 0.3517, 0.4838, 0.9386], ["N", 0.3921, 0.1121, 0.817], ["Ti", 0.8053, 0.5885, 0.6372], ["O", 0.7054, 0.6849, 0.6655], ["O", 0.5552, 0.6197, 0.7457], ["Hf", 0.678, 0.4715, 0.5604], ["O", 0.4147, 0.6195, 0.8631], ["N", 0.7032, 0.0706, 0.575], ["O", 0.9694, 0.3399, 0.646], ["O", 0.3216, 0.8628, 0.6066], ["O", 0.8441, 0.8703, 0.7878], ["O", 0.0295, 0.8686, 0.5483], ["O", 0.1489, 0.4348, 0.6203], ["O", 0.3139, 0.2728, 0.6979], ["N", 0.8285, 0.9366, 0.6136], ["Ti", 0.1478, 0.5609, 0.5756], ["O", 0.4529, 0.9422, 0.5234], ["Ti", 0.0695, 0.4628, 0.6701], ["O", 0.7517, 0.6818, 0.9587], ["O", 0.2915, 0.5416, 0.5793], ["O", 0.4561, 0.7921, 0.7109], ["O", 0.9859, 0.306, 0.9506], ["O", 0.6889, 0.2682, 0.7161], ["O", 0.4502, 0.9948, 0.6505], ["N", 0.2578, 0.9324, 0.8041], ["Ti", 0.966, 0.2035, 0.6654], ["Ti", 0.0196, 0.6795, 0.6479], ["Ti", 0.8805, 0.763, 0.7467], ["Ti", 0.157, 0.8252, 0.8186], ["Ti", 0.6718, 0.5764, 0.7162], ["O", 0.1646, 0.9858, 0.6054], ["Ti", 0.3, 0.8531, 0.9422], ["O", 0.4758, 0.9144, 0.8288], ["O", 0.1622, 0.3838, 0.6976], ["N", 0.4386, 0.0123, 0.7381], ["N", 0.2754, 0.44, 0.8486], ["Hf", 0.1103, 0.6814, 0.9059], ["O", 0.3842, 0.8571, 0.9864], ["O", 0.117, 0.2003, 0.6794], ["O", 0.6281, 0.2056, 0.8791], ["O", 0.8192, 0.43, 0.532], ["O", 0.3025, 0.1316, 0.6355], ["O", 0.6486, 0.6015, 0.8999], ["O", 0.4223, 0.4634, 0.5087], ["O", 0.1358, 0.1506, 0.9835], ["Ti", 0.9183, 0.9792, 0.8163], ["N", 0.7813, 0.6615, 0.7409], ["Hf", 0.2867, 0.5823, 0.818], ["O", 0.1342, 0.0801, 0.5231], ["Ti", 0.9078, 0.2017, 0.909], ["Hf", 0.5373, 0.1488, 0.9247], ["O", 0.9987, 0.74, 0.9444], ["O", 0.4946, 0.3783, 0.7351], ["O", 0.668, 0.3784, 0.8292], ["O", 0.2751, 0.3344, 0.7703], ["O", 0.6718, 0.0425, 0.7011], ["Hf", 0.1543, 0.0759, 0.8117], ["N", 0.1166, 0.6993, 0.6045], ["N", 0.9528, 0.6458, 0.7804], ["O", 0.4203, 0.245, 0.8815], ["Ti", 0.6035, 0.1682, 0.5513], ["Ti", 0.3994, 0.3456, 0.9264], ["Hf", 0.6235, 0.3309, 0.7664], ["O", 0.1465, 0.2231, 0.5909], ["O", 0.8073, 0.5236, 0.6871], ["Ti", 0.8627, 0.5299, 0.7472], ["Hf", 0.4174, 0.8254, 0.5576], ["N", 0.8844, 0.7338, 0.6256], ["O", 0.9501, 0.0544, 0.5532], ["O", 0.9869, 0.1032, 0.6256], ["Ti", 0.7556, 0.9608, 0.7474], ["O", 0.6526, 0.3071, 0.5477], ["Ti", 0.3617, 0.4069, 0.7261], ["Hf", 0.1765, 0.1394, 0.9234], ["O", 0.8323, 0.1581, 0.8613], ["O", 0.8754, 0.2445, 0.5678], ["Hf", 0.1681, 0.8373, 0.5788]]}, "structure_after_r2scan": {"lattice_angstrom": [[12.697, 0.0, 0.0], [0.0, 12.697, 0.0], [0.0, 0.0, 32.274]], "sites_fractional": [["Ga", 0.0126, 0.9853, 0.5068], ["In", 0.2084, 0.1892, 0.4902], ["Ga", 0.0272, 0.5137, 0.4981], ["In", 0.2218, 0.7048, 0.4828], ["Ga", 0.5098, 0.0029, 0.4812], ["In", 0.7778, 0.2752, 0.5038], ["Ga", 0.525, 0.5056, 0.4747], ["In", 0.7162, 0.7143, 0.5024], ["Sb", 0.1122, 0.364, 0.4478], ["Sb", 0.3767, 0.1211, 0.4398], ["Sb", 0.1031, 0.8646, 0.4442], ["Sb", 0.3911, 0.6306, 0.4357], ["Sb", 0.6312, 0.3545, 0.4399], ["Sb", 0.891, 0.1233, 0.4531], ["Sb", 0.6254, 0.8604, 0.4428], ["Sb", 0.8808, 0.6198, 0.4514], ["Ga", 0.9942, 0.2445, 0.3954], ["In", 0.2396, 0.9896, 0.394], ["Ga", 0.9886, 0.7432, 0.3947], ["In", 0.2488, 0.493, 0.3951], ["Ga", 0.4978, 0.2495, 0.3922], ["In", 0.7563, 0.004, 0.3973], ["Ga", 0.5046, 0.7567, 0.39], ["In", 0.753, 0.4996, 0.3951], ["Sb", 0.1164, 0.125, 0.3442], ["Sb", 0.3836, 0.375, 0.3442], ["Sb", 0.1164, 0.625, 0.3442], ["Sb", 0.3836, 0.875, 0.3442], ["Sb", 0.6164, 0.125, 0.3442], ["Sb", 0.8836, 0.375, 0.3442], ["Sb", 0.6164, 0.625, 0.3442], ["Sb", 0.8836, 0.875, 0.3442], ["Ga", 0.0, 0.0, 0.2951], ["In", 0.25, 0.25, 0.2951], ["Ga", 0.0, 0.5, 0.2951], ["In", 0.25, 0.75, 0.2951], ["Ga", 0.5, 0.0, 0.2951], ["In", 0.75, 0.25, 0.2951], ["Ga", 0.5, 0.5, 0.2951], ["In", 0.75, 0.75, 0.2951], ["Sb", 0.1164, 0.375, 0.2459], ["Sb", 0.3836, 0.125, 0.2459], ["Sb", 0.1164, 0.875, 0.2459], ["Sb", 0.3836, 0.625, 0.2459], ["Sb", 0.6164, 0.375, 0.2459], ["Sb", 0.8836, 0.125, 0.2459], ["Sb", 0.6164, 0.875, 0.2459], ["Sb", 0.8836, 0.625, 0.2459], ["Ga", 0.0, 0.25, 0.1967], ["In", 0.25, 0.0, 0.1967], ["Ga", 0.0, 0.75, 0.1967], ["In", 0.25, 0.5, 0.1967], ["Ga", 0.5, 0.25, 0.1967], ["In", 0.75, 0.0, 0.1967], ["Ga", 0.5, 0.75, 0.1967], ["In", 0.75, 0.5, 0.1967], ["Sb", 0.1164, 0.125, 0.1475], ["Sb", 0.3836, 0.375, 0.1475], ["Sb", 0.1164, 0.625, 0.1475], ["Sb", 0.3836, 0.875, 0.1475], ["Sb", 0.6164, 0.125, 0.1475], ["Sb", 0.8836, 0.375, 0.1475], ["Sb", 0.6164, 0.625, 0.1475], ["Sb", 0.8836, 0.875, 0.1475], ["Ga", 0.9949, 0.0054, 0.0977], ["In", 0.2448, 0.2597, 0.0975], ["Ga", 0.0054, 0.4995, 0.0974], ["In", 0.2434, 0.7533, 0.097], ["Ga", 0.5086, 0.99, 0.0988], ["In", 0.7549, 0.2502, 0.0953], ["Ga", 0.5004, 0.4962, 0.0964], ["In", 0.7439, 0.7562, 0.0978], ["Sb", 0.1259, 0.3925, 0.0435], ["Sb", 0.3922, 0.1258, 0.057], ["Sb", 0.1086, 0.8825, 0.0469], ["Sb", 0.3694, 0.6173, 0.0492], ["Sb", 0.6298, 0.388, 0.0432], ["Sb", 0.8807, 0.1181, 0.0445], ["Sb", 0.6249, 0.8807, 0.0435], ["Sb", 0.8953, 0.6447, 0.0519], ["Ga", 0.0252, 0.2371, 0.0039], ["In", 0.2485, 0.0214, 0.0075], ["Ga", 0.9588, 0.7954, 0.9959], ["In", 0.2322, 0.5467, 0.9829], ["Ga", 0.5464, 0.2093, 0.0122], ["In", 0.7501, 0.0088, 0.9802], ["Ga", 0.4804, 0.7547, 0.0073], ["In", 0.772, 0.5328, 0.9975], ["Hf", 0.2196, 0.2857, 0.6397], ["Ti", 0.4289, 0.1694, 0.6273], ["N", 0.5714, 0.7769, 0.8779], ["O", 0.9848, 0.4934, 0.7213], ["O", 0.3889, 0.7155, 0.7979], ["O", 0.1602, 0.7437, 0.7718], ["O", 0.447, 0.2467, 0.9651], ["Ti", 0.4786, 0.5058, 0.6448], ["O", 0.3667, 0.2972, 0.619], ["Ti", 0.4242, 0.6738, 0.7462], ["Hf", 0.5312, 0.9219, 0.6984], ["N", 0.1246, 0.511, 0.9315], ["O", 0.2178, 0.7163, 0.9498], ["Ti", 0.6808, 0.1655, 0.6784], ["O", 0.2017, 0.2231, 0.8324], ["O", 0.3659, 0.4702, 0.6763], ["N", 0.3447, 0.8298, 0.8893], ["Ti", 0.9272, 0.8449, 0.9074], ["Ti", 0.5533, 0.3208, 0.8616], ["N", 0.8153, 0.0646, 0.7835], ["Ti", 0.9865, 0.5494, 0.823], ["O", 0.8954, 0.953, 0.8709], ["Ti", 0.8119, 0.3903, 0.8362], ["Ti", 0.6856, 0.9146, 0.5881], ["O", 0.7778, 0.449, 0.61], ["O", 0.5939, 0.4957, 0.6736], ["Ti", 0.9749, 0.4283, 0.9222], ["O", 0.1246, 0.5889, 0.6811], ["O", 0.9956, 0.1099, 0.8116], ["N", 0.6174, 0.1176, 0.976], ["O", 0.4744, 0.3248, 0.8126], ["O", 0.0695, 0.3834, 0.8664], ["O", 0.4283, 0.6683, 0.5393], ["Hf", 0.492, 0.5643, 0.9136], ["Hf", 0.5187, 0.0309, 0.7934], ["Ti", 0.4069, 0.5333, 0.554], ["Ti", 0.8397, 0.0984, 0.5928], ["Ti", 0.8903, 0.8275, 0.5807], ["Hf", 0.0872, 0.6227, 0.7425], ["O", 0.9569, 0.54, 0.6343], ["O", 0.6845, 0.6142, 0.5945], ["O", 0.6294, 0.5616, 0.5134], ["O", 0.8864, 0.8953, 0.9624], ["Ti", 0.1917, 0.4093, 0.8963], ["O", 0.1962, 0.6842, 0.8511], ["O", 0.0583, 0.8124, 0.8767], ["Ti", 0.6375, 0.7385, 0.9339], ["Ti", 0.352, 0.2434, 0.8269], ["Ti", 0.1804, 0.2328, 0.728], ["N", 0.5193, 0.6805, 0.9581], ["O", 0.4648, 0.1357, 0.5751], ["O", 0.0168, 0.4602, 0.5536], ["O", 0.5146, 0.4705, 0.5887], ["Hf", 0.3453, 0.9813, 0.8661], ["O", 0.6066, 0.1698, 0.7902], ["O", 0.8048, 0.266, 0.7961], ["N", 0.1243, 0.526, 0.796], ["O", 0.6545, 0.0053, 0.8377], ["N", 0.8691, 0.498, 0.9457], ["N", 0.7687, 0.8189, 0.5505], ["O", 0.5614, 0.192, 0.6495], ["O", 0.8054, 0.1684, 0.6464], ["O", 0.7139, 0.4593, 0.7543], ["O", 0.0655, 0.2641, 0.7661], ["Hf", 0.8116, 0.6067, 0.9024], ["Ti", 0.7805, 0.8249, 0.6601], ["O", 0.6127, 0.912, 0.7584], ["Hf", 0.9082, 0.3819, 0.587], ["O", 0.6637, 0.8983, 0.9307], ["Hf", 0.1375, 0.3632, 0.8079], ["O", 0.9122, 0.1714, 0.7186], ["O", 0.8083, 0.5294, 0.8467], ["N", 0.8208, 0.8717, 0.7111], ["O", 0.9219, 0.4319, 0.7968], ["O", 0.9886, 0.7242, 0.7069], ["O", 0.2111, 0.098, 0.7546], ["O", 0.2522, 0.9324, 0.6951], ["Ti", 0.4396, 0.7653, 0.8529], ["O", 0.4856, 0.0127, 0.9014], ["N", 0.1362, 0.599, 0.5199], ["Ti", 0.5972, 0.9188, 0.881], ["O", 0.8729, 0.3447, 0.8839], ["Ti", 0.083, 0.0877, 0.5831], ["Ti", 0.9116, 0.1859, 0.7737], ["Ti", 0.7262, 0.1338, 0.8272], ["O", 0.2424, 0.2858, 0.9233], ["O", 0.8273, 0.7589, 0.889], ["O", 0.8367, 0.128, 0.9474], ["N", 0.5233, 0.4041, 0.9071], ["O", 0.3303, 0.551, 0.7551], ["O", 0.0518, 0.9249, 0.8056], ["O", 0.2027, 0.0496, 0.8703], ["Ti", 0.2953, 0.9728, 0.748], ["O", 0.5644, 0.8085, 0.5782], ["N", 0.6375, 0.86, 0.646], ["O", 0.9802, 0.5883, 0.8797], ["O", 0.5911, 0.1143, 0.5021], ["N", 0.2559, 0.9936, 0.9415], ["O", 0.2573, 0.8044, 0.5332], ["Ti", 0.5984, 0.7138, 0.6219], ["O", 0.0299, 0.1322, 0.9033], ["O", 0.4754, 0.6502, 0.6352], ["Ti", 0.298, 0.9741, 0.6449], ["O", 0.3544, 0.4808, 0.9414], ["N", 0.389, 0.1081, 0.8205], ["Ti", 0.7981, 0.5832, 0.6386], ["O", 0.6989, 0.6803, 0.6675], ["O", 0.5501, 0.6148, 0.747], ["Hf", 0.6705, 0.4644, 0.5618], ["O", 0.4114, 0.6146, 0.8649], ["N", 0.6977, 0.0632, 0.5766], ["O", 0.9623, 0.3316, 0.6468], ["O", 0.3156, 0.8565, 0.607], ["O", 0.8394, 0.8631, 0.7891], ["O", 0.0219, 0.8633, 0.5492], ["O", 0.1413, 0.4248, 0.6208], ["O", 0.3083, 0.2633, 0.699], ["N", 0.8245, 0.9274, 0.6147], ["Ti", 0.1387, 0.5535, 0.5749], ["O", 0.4448, 0.9328, 0.5228], ["Ti", 0.0658, 0.4549, 0.67], ["O", 0.7525, 0.6772, 0.9605], ["O", 0.2814, 0.5325, 0.5796], ["O", 0.4489, 0.789, 0.7128], ["O", 0.9849, 0.3022, 0.9515], ["O", 0.6823, 0.2599, 0.7184], ["O", 0.4415, 0.995, 0.653], ["N", 0.2543, 0.9267, 0.8067], ["Ti", 0.9571, 0.196, 0.6661], ["Ti", 0.0138, 0.6713, 0.6488], ["Ti", 0.8775, 0.7561, 0.7487], ["Ti", 0.1539, 0.8189, 0.8196], ["Ti", 0.6669, 0.5706, 0.7178], ["O", 0.1553, 0.9754, 0.6073], ["Ti", 0.2944, 0.8465, 0.9447], ["O", 0.4709, 0.9093, 0.8314], ["O", 0.1564, 0.3744, 0.6982], ["N", 0.4312, 0.0069, 0.7406], ["N", 0.2721, 0.4355, 0.8495], ["Hf", 0.1075, 0.6754, 0.907], ["O", 0.3822, 0.8515, 0.9876], ["O", 0.1095, 0.1907, 0.6806], ["O", 0.6244, 0.2002, 0.8795], ["O", 0.8109, 0.4213, 0.5337], ["O", 0.2888, 0.1191, 0.6374], ["O", 0.6479, 0.5982, 0.9019], ["O", 0.4184, 0.4546, 0.5093], ["O", 0.1322, 0.1455, 0.985], ["Ti", 0.9151, 0.9726, 0.8175], ["N", 0.7779, 0.6552, 0.7425], ["Hf", 0.2825, 0.5777, 0.8187], ["O", 0.1301, 0.0716, 0.5245], ["Ti", 0.9041, 0.1964, 0.9106], ["Hf", 0.534, 0.1469, 0.9259], ["O", 0.9953, 0.7329, 0.9456], ["O", 0.4867, 0.3712, 0.736], ["O", 0.6642, 0.3736, 0.8297], ["O", 0.2681, 0.3307, 0.7705], ["O", 0.6653, 0.0364, 0.7032], ["Hf", 0.1501, 0.0712, 0.8132], ["N", 0.1072, 0.6928, 0.6049], ["N", 0.9502, 0.6404, 0.7815], ["O", 0.4175, 0.2431, 0.8829], ["Ti", 0.5954, 0.1604, 0.5536], ["Ti", 0.3964, 0.3424, 0.9282], ["Hf", 0.6157, 0.3261, 0.7674], ["O", 0.1377, 0.2144, 0.5915], ["O", 0.8027, 0.5186, 0.6887], ["Ti", 0.8597, 0.5225, 0.7479], ["Hf", 0.4106, 0.818, 0.5579], ["N", 0.8766, 0.725, 0.6274], ["O", 0.9444, 0.0509, 0.5539], ["O", 0.9785, 0.095, 0.6264], ["Ti", 0.7489, 0.9532, 0.7497], ["O", 0.6425, 0.3002, 0.55], ["Ti", 0.3539, 0.3972, 0.7256], ["Hf", 0.1718, 0.1351, 0.9249], ["O", 0.8254, 0.1494, 0.8641], ["O", 0.8643, 0.2377, 0.5694], ["Hf", 0.1606, 0.8296, 0.579]]}, "definitions": "The barrier for holes is the channel's valence edge less the insulator's, and that for electrons is the insulator's conduction edge less the channel's. By our own rule, the glass's valence edge passes over one filled level for every 20 anions, which in oxides usually puts it 0.2 to 0.7 eV under the highest, and with nitrogen can put it further. Its conduction edge passes over up to as many empty levels that are spread over fewer than ten atoms.", "notes_on_the_results": {"caveats": ["The channel has next to no gap in this calculation, and any that the real one has would lower the barrier for electrons."]}, "run_times": ["r²SCAN and HSE06 on the channel's crystal in our DFT code (8 atoms): 296 s on 16 vCPUs (Intel Xeon).", "melt, quench and vibrations of the glass with PET-MAD, 6 runs (104 atoms): 1,839 to 2,448 s each on 4 vCPUs (AMD EPYC).", "r²SCAN relaxation of the glass in our DFT code, 6 runs (104 atoms): 290 to 1,022 s each on 16 vCPUs (AMD EPYC, Intel Xeon).", "levels of the glass in our DFT code, once with HSE06 and twice with dielectric-dependent PBE0, 6 runs (104 atoms): 372 to 764 s each on 16 vCPUs (AMD EPYC, Intel Xeon).", "melt and quench of the insulator on the channel with PET-MAD, 10 runs (268 atoms): 1,171 to 1,939 s each on 16 vCPUs (AMD EPYC).", "r²SCAN relaxation of the stack in our DFT code, 10 runs (268 atoms): 574 to 1,452 s each on 16 vCPUs (AMD EPYC, Intel Xeon)."]}